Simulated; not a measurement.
{"material": "amorphous Zr₇₀Al₃₀ oxide", "nominal_atomic_percent": {"Al": 10.53, "O": 64.91, "Zr": 24.56}, "how_its_cells_were_made": "The learned potential PET-MAD-S 1.6 cooled 6 melts of about 98 atoms (starting temperature 3600 to 3900 K) at 80 to 87 K/ps, with its pressure corrected to DFT's, to 45% of their starting temperature, and then to 300 K in a few ps. VASP, in r²SCAN+rVV10 without spin, then relaxed each glass's atoms and volume at 0 K. Springs kept the hot anions from pairing. So fast a quench leaves more disorder than a real glass has, and the composition may really crystallise or unmix.", "cell": "Number 3 of 6. One cell's values scatter about the glass's.", "atoms_in_the_cell": {"Al": 10, "O": 63, "Zr": 24}, "structure": {"method": "A learned potential's quench, last relaxed in r²SCAN+rVV10 by our DFT code.", "cubic_cell_side_angstrom": 10.508, "positions_angstrom": {"Al": [[3.07, 4.1, 3.64], [1.22, 9.14, 4.01], [4.59, 5.93, 5.55], [8.76, 9.81, 3.59], [1.7, 6.62, 4.89], [3.85, 5.44, 1.39], [5.03, 7.93, 7.98], [9.38, 2.69, 2.72], [10.03, 5.79, 3.3], [3.1, 8.74, 6.15]], "O": [[5.31, 2.22, 1.86], [2.52, 7.93, 3.83], [8.49, 2.08, 9.71], [2.55, 2.13, 1.05], [9.44, 2.17, 7.22], [1.49, 7.3, 9.4], [3.9, 1.59, 6.8], [9.87, 4.34, 2.17], [8.55, 0.06, 1.99], [10.05, 4.56, 9.98], [2.77, 9.6, 0.81], [0.68, 5.22, 4.47], [2.37, 0.03, 3.31], [0.72, 9.83, 8.11], [0.2, 7.77, 4.76], [8.13, 8.3, 2.83], [4.11, 6.58, 8.82], [8.4, 7.38, 10.32], [1.86, 2.87, 4.15], [1.69, 4.26, 7.11], [4.36, 2.88, 4.54], [3.98, 7.14, 1.27], [5.31, 7.8, 3.66], [8.71, 10.1, 7.51], [4.84, 3.04, 8.61], [1.99, 7.22, 6.6], [6.14, 9.33, 7.11], [1.67, 9.74, 5.66], [4.77, 4.53, 0.18], [7.35, 7.7, 5.32], [9.07, 7.47, 7.37], [3.56, 9.17, 7.89], [5.51, 9.97, 2.09], [7.42, 4.77, 9.78], [9.54, 2.44, 4.46], [4.12, 9.99, 5.2], [8.3, 9.89, 10.08], [4.46, 4.84, 6.95], [6.54, 1.39, 7.13], [2.4, 4.12, 9.58], [7.04, 4.23, 7.36], [3.12, 5.52, 4.73], [0.34, 9.97, 0.09], [5.82, 1.1, 10.08], [6.13, 5.33, 4.92], [5.73, 8.96, 9.36], [1.39, 1.81, 6.43], [0.11, 9.54, 2.7], [6.95, 2.73, 4.99], [7.18, 5.24, 2.09], [0.05, 1.99, 1.62], [9.54, 4.75, 6.84], [7.71, 2.49, 2.28], [2.28, 4.7, 1.9], [3.32, 0.97, 9.27], [9.62, 10.23, 5.09], [4.54, 7.57, 6.19], [8.62, 5.72, 4.35], [0.76, 2.07, 9.36], [7.27, 0.02, 4.41], [4.58, 4.71, 2.8], [6.53, 6.79, 7.93], [9.96, 6.82, 1.84]], "Zr": [[5.45, 3.02, 6.39], [2.8, 1.23, 5.06], [2.09, 9.17, 9.43], [8.75, 3.67, 8.55], [7.01, 6.74, 3.46], [0.35, 3.5, 5.7], [9.33, 8.78, 1.09], [7.66, 8.55, 8.64], [2.33, 2.48, 8.14], [8.67, 5.53, 0.67], [2.3, 5.87, 8.27], [7.96, 5.97, 6.34], [6.77, 0.77, 1.33], [5.13, 0.34, 8.31], [8.22, 1.28, 5.84], [4.33, 2.48, 0.09], [10.28, 8.92, 6.53], [3.93, 8.72, 2.36], [5.96, 9.17, 5.1], [9.7, 0.65, 9.06], [6.18, 3.52, 3.22], [5.58, 5.03, 8.83], [1.03, 3.6, 0.64], [1.43, 0.48, 1.59]]}}, "density": {"method": "The volume that VASP's r²SCAN+rVV10 gave after the learned potential's quench.", "known_error": "It was 4% from the measured density (root mean square) in 45 oxide glasses and dense films.", "g_per_cm3": 4.96}, "thermal_conductivity": {"method": "Calculated by the harmonic theory of Allen and Feldman, in r²SCAN+rVV10 without spin, by our plane-wave PAW DFT code. That relaxed the cell's atoms again at its volume, to 0.003 eV/Å, and found its force constants by perturbation theory, at 500 eV and Γ. They were interpolated to 4×4×4 wavevectors, with the long-ranged forces of the Born charges. A mode's diffusivity sums its couplings to the others by the heat flux, and we gave that sum's delta function a Gaussian's standard deviation of 1.3 meV, which is four spacings of the lower half of the modes. The modes have Bose–Einstein statistics, and the structure is frozen at every temperature. Anharmonicity, the long free paths of sound waves, any electrons' heat and a film's interfaces are left out.", "known_error": "It usually reads low, and it failed its check on films. For about 55 bulk oxide glasses at room temperature, it gave a median 0.8 of the measured value, and 0.65 to 1.1 for eight in ten. About a quarter of those were measured as diffusivities, which we multiplied by our own heat capacities. For 19 oxide and nitride films the median was 0.8 too, but that range was 0.5 to 1.6, and it predicted the changes between one laboratory's films no better than assuming none. In–Zn and In–Ga–Zn oxides read 0.45 to 0.75, and no oxide of Hf or Zr could be checked. Other temperatures are nearly unchecked, and the cold values can be much lower still, as Si₃N₄'s was at 100 K.", "at_300_k_w_per_m_k": 1.06, "along_x_y_and_z_at_300_k_w_per_m_k": [1.0, 1.14, 1.03], "by_temperature_w_per_m_k": {"100 K": 0.485, "150 K": 0.702, "200 K": 0.862, "250 K": 0.977, "300 K": 1.06, "400 K": 1.16, "500 K": 1.22, "600 K": 1.25}}, "dielectric_response": {"method": "Perturbation theory in r²SCAN+rVV10 by our DFT code, on a shifted 2×2×2 mesh, with the ions' part from the harmonic modes at Γ. One soft mode can dominate that part in a cell.", "known_error": "These weren't themselves checked against measurements. In 356 oxide cells both constants were a median 2% above those of a method in VASP, whose static constant erred by about 25% against measured oxides. That one was 1.6 to 1.8 times too high for five of nine films with much La or Zr, and only 0.4 to 0.6 of the four highest measured constants, those of Nb₂O₅, SrTa₂O₆, LaLuO₃ and a bismuth borate.", "electronic_dielectric_constant": 4.22, "static_dielectric_constant": 18.2, "mean_born_charges_e": {"Al": 3.02, "O": -2.39, "Zr": 5.01}}, "run_times": ["r²SCAN+rVV10 relaxation, perturbation theory with a field and Allen–Feldman sums in our DFT code (97 atoms): 484 s on 16 vCPUs (AMD EPYC)."]}